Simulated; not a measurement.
{"formula": "FeSi2", "space_group": "Cmce", "property": "relaxed structure and ground state", "method": {"name": "RPBE", "program": "dft", "in_general": "The crystal is relaxed with density functional theory in a plane-wave PAW code, using RPBE, a GGA functional, with spin. DFT starts from a learned potential's guess (PET-MAD or PET-OMat) where that lies near the starting structure, and from the starting structure too where the guess goes far. A few collinear magnetic orders are tried wherever a moment survives, and the relaxation keeps the starting symmetry unless such an order lowers it. All this is at 0 K, for perfectly ordered crystals, without zero-point energy, spin–orbit coupling, a Hubbard U or long-range dispersion forces."}, "structure": {"cell": {"a": 9.927, "b": 7.813, "c": 7.862}, "sites": [["Fe", "8d", 0.2166, 0, 0], ["Fe", "8f", 0, 0.1924, 0.1874], ["Si", "16g", 0.1266, 0.0451, 0.7268], ["Si", "16g", 0.1282, 0.2261, 0.45]], "relaxed_in": "RPBE", "starting_structure": "a measured one from the Crystallography Open Database", "before_relaxation": {"space_group": "Cmce", "cell": {"a": 9.863, "b": 7.791, "c": 7.833}, "sites": [["Fe", "8d", 0.2146, 0, 0], ["Fe", "8f", 0, 0.1914, 0.1851], ["Si", "16g", 0.1273, 0.045, 0.7261], ["Si", "16g", 0.1282, 0.2254, 0.4488]]}}, "values": {"volume_Å3_per_atom": 12.7, "density_g_per_cm3": 4.88, "formation_energy_eV_per_atom": -0.385, "band_gap_eV": 0.7, "least_direct_gap_eV": 0.74, "magnetic_order": "none"}, "measured": ["Measured at an unlisted temperature: a = 9.863 Å, b = 7.791 Å and c = 7.833 Å (Dusausoy et al., Acta Crystallographica B 27, 1209, 1971; COD 2106045). The relaxed volume is 1.3% larger. In the measured cell, the relaxed fractional coordinates put every atom within 0.02 Å of its measured place."], "notes_on_the_results": {"notes": ["Relaxed FeSi₂: space group Cmce, 24 atoms in the primitive cell, 12.70 Å³ per atom, 4.88 g/cm³", "Neighbours: Fe1 has 8 Si (4 at 2.35, 2 at 2.38 and 2 at 2.39 Å) and 2 Fe at 3.01 Å. Fe2 has 8 Si at 2.34 to 2.44 Å and 2 Fe at 3.01 Å. Si1 has 4 Fe at 2.34 to 2.42 Å and 5 Si at 2.48 to 2.59 Å. Si2 has 4 Fe (2 at 2.35, 1 at 2.38 and 1 at 2.44 Å) and 5 Si at 2.51 to 2.59 Å.", "Formation energy: −0.385 eV per atom, from ferromagnetic bcc Fe (space group Im-3m) and Si (space group Fd-3m).", "Magnetism: no moments survive from a start with parallel spins.", "Band gap (RPBE): 0.70 eV, indirect, from the zone-boundary point k = (1, 0, 0) to a point near k = (0.05, 0, 0.29). The least direct gap is 0.74 eV, at the zone-boundary point k = (1, 0, 0). Here k is in the reciprocal axes of the conventional cell."]}, "run_times": {"this_calculation": ["RPBE single point, 2 runs (24 atoms): 12 s (128 k-points) and 13 s (36 k-points, spin-polarised) on 4 vCPUs (AMD EPYC).", "RPBE relaxation (24 atoms, 60 k-points, 6 steps): 10 s on 16 vCPUs (AMD EPYC).", "RPBE single point with band energies (24 atoms, 72 k-points, bands at 102 k-points): 16 s on 16 vCPUs (AMD EPYC).", "RPBE single point with band energies (24 atoms, 72 k-points, bands at 11 k-points): 13 s on 4 vCPUs (AMD EPYC).", "Together these used 9.5 vCPU-minutes."]}}